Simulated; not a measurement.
{"formula": "Ac2BiIrO8", "space_group": "P-1", "property": "electric field gradients and quadrupole couplings", "method": {"name": "r²SCAN", "program": "dft", "known_error": "These runs use the DFT code's usual PAW data, as the ground state did."}, "notes": ["Spin–orbit coupling is left out, which can move the gradients at and beside Bi and Ir. In our tests it moved some heavy elements' by next to nothing, and Bi's in Bi₂Se₃ by over half.", "We haven't compared a gradient at Ac with measurement, so the known error doesn't cover it.", "The gradients are those of the magnetic state, whose order, uneven filling of the orbitals or slight distortion can give a site a gradient or an asymmetry that the structure's symmetry forbids. Where it makes a site's atoms differ, the largest is given. An NQR line leaves out the hyperfine field of that order, which would split it.", "The gradient at Ir depends on how its open d shell is filled, which spin–orbit coupling, left out here, can change. In our tests on four salts of Fe with nearly degenerate d orbitals, the splittings were mostly 1.6 to 3 times too large.", "The remaining notes are on the crystal's structure and ground state.", "The magnetic orders were compared without spin–orbit coupling, which is strong on Ir, and can change which is lowest.", "r²SCAN can choose the wrong magnetic order, or give one to a crystal that really has none."], "caution": "Some of these results are doubtful; see the notes after them.", "structure": {"cell": {"a": 5.391, "b": 6.284, "c": 6.442, "alpha": 75.87, "beta": 75.69, "gamma": 70.29}, "sites": [["Bi", "1a", 0, 0, 0], ["Ac", "2i", 0.3831, 0.3525, 0.3096], ["Ir", "1b", 0, 0, 0.5], ["O", "2i", 0.2141, 0.0669, 0.2082], ["O", "2i", 0.2016, 0.6811, 0.5297], ["O", "2i", 0.2298, 0.06, 0.6647], ["O", "2i", 0.2557, 0.6692, 0.0175]], "relaxed_in": "r²SCAN", "starting_structure": "a calculated one from the Alexandria database"}, "values": {"sites": {"Bi": {"Vzz_1e21_V_per_m2": 47.6, "asymmetry": 0.64, "Vzz_axis": "at 88° to its shortest bond (to O)", "isotope": "209Bi", "quadrupole_coupling_size_MHz": 486, "highest_NQR_line_MHz": 78.2}, "Ac": {"Vzz_1e21_V_per_m2": 19.9, "asymmetry": 0.58}, "Ir": {"Vzz_1e21_V_per_m2": -7.53, "asymmetry": 0.63, "isotope": "191Ir", "quadrupole_coupling_size_MHz": 149, "highest_NQR_line_MHz": 79.1}, "O1": {"Vzz_1e21_V_per_m2": -10.0, "asymmetry": 0.81, "isotope": "17O", "quadrupole_coupling_size_MHz": 6.2, "highest_NQR_line_MHz": 1.69}, "O2": {"Vzz_1e21_V_per_m2": 5.99, "asymmetry": 0.61, "isotope": "17O", "quadrupole_coupling_size_MHz": 3.71, "highest_NQR_line_MHz": 1.05}, "O3": {"Vzz_1e21_V_per_m2": 7.93, "asymmetry": 1.0, "isotope": "17O", "quadrupole_coupling_size_MHz": 4.91, "highest_NQR_line_MHz": 1.3}, "O4": {"Vzz_1e21_V_per_m2": 10.3, "asymmetry": 0.19, "isotope": "17O", "quadrupole_coupling_size_MHz": 6.35, "highest_NQR_line_MHz": 1.89}}}, "ground_state": {"method": "r²SCAN", "program": "dft", "energy_above_hull_meV_per_atom": 8, "magnetic_order": "antiferromagnetic"}, "notes_on_the_results": {"notes": ["The gradients are for atoms at rest. Vzz is the tensor's principal value of largest size. A coupling is the size of eQVzz/h, for the isotope's tabulated quadrupole moment Q (Stone, IAEA, INDC(NDS)-0833, 2021, and for Bi arXiv:2503.19488). A site's number counts its element's sites in the structure's order.", "By Löwdin's projections in the DFT code, Bi's p orbital along the axis of Vzz holds 0.49 electrons, and the two across it 0.56 each on average. These counts move charge from anions to cations, so they compare only between sites with like neighbours, and to about 0.03 electron. In our tests an imbalance of under 0.2 electron followed the gradient poorly.", "The gradient at Ir is less sure than the known error says.", "Where the asymmetry is near 1, Vzz's sign and axis say little.", "The remaining notes are on the crystal's structure and ground state.", "Without a U, the gap in r²SCAN of a compound with moments on an open d shell can be several times too narrow."]}, "run_times": {"this_property": ["r²SCAN single point with electric field gradients (24 atoms, 120 k-points, spin-polarised): 33 s on 16 vCPUs (Intel Xeon).", "r²SCAN single point (24 atoms, 120 k-points, spin-polarised): 53 s on 16 vCPUs (Intel Xeon).", "Together these used 23 vCPU-minutes."]}}